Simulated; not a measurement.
{"formula": "Na2NiCrF7", "space_group": "Imma", "property": "a calculation that gave no result", "of": {"calculation": "magnetocrystalline anisotropy", "settings": {"functional": "r2SCAN", "self-consistent": false}}, "method": {"name": "magnetocrystalline anisotropy, for the crystal as relaxed in r²SCAN+U (U = 2.4 eV on Ni and 1 eV on Cr)", "program": "dft"}, "notes": ["The remaining notes are on the crystal's structure and ground state.", "In our tests on five chlorides and bromides, the gap in r²SCAN with a U was up to 1.5 eV too narrow. We have tested no fluoride, whose gap may be several eV too narrow.", "r²SCAN+U can choose the wrong magnetic order, or give one to a crystal that really has none."], "caution": "The crystal's structure or ground state is in some doubt; see the notes after the results.", "structure": {"cell": {"a": 7.161, "b": 10.209, "c": 7.404}, "sites": [["Na", "4a", 0, 0, 0], ["Na", "4c", 0.25, 0.25, 0.25], ["Ni", "4d", 0.25, 0.25, 0.75], ["Cr", "4b", 0, 0, 0.5], ["F", "4e", 0, 0.25, 0.8576], ["F", "8h", 0, 0.0899, 0.2708], ["F", "16j", 0.1989, 0.1156, 0.5615]], "relaxed_in": "r²SCAN+U (U = 2.4 eV on Ni and 1 eV on Cr)", "starting_structure": "a measured one from the Crystallography Open Database"}, "ground_state": {"method": "r²SCAN+U", "program": "dft", "energy_above_hull_meV_per_atom": 2, "magnetic_order": "ferrimagnetic", "kind_of_order_is_decided_in_this_method": false}, "notes_on_the_results": {"notes": ["The anisotropy is not settled, since the spins' response to spin–orbit coupling comes out unstable. An unstable response may be the method's fault, or the calculated collinear order may be no minimum.", "The remaining notes are on the crystal's structure and ground state.", "The magnetic order is undecided, since the lowest states are too close to rank with confidence."]}, "run_times": {"this_calculation": ["r²SCAN single point with force-theorem magnetic anisotropy, stopped by an error, 3 runs (22 atoms, 45 k-points, spin-polarised): 35 to 50 s each on 16 vCPUs (AMD EPYC), summing to 2.1 min."]}}